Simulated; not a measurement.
{"formula": "Sr2Ta2O7", "space_group": "Cmcm", "property": "effective masses", "method": {"name": "r²SCAN without spin–orbit coupling or phonons, as the bare bands' conductivity masses, averaged over each edge's carriers at 300 K", "program": "The DFT code and BoltzTraP2 26.3.1", "known_error": "In our tests against HSE06 with spin–orbit coupling, r²SCAN's mean masses were 8% off for the electrons of 12 semiconductors and 13% off for the holes of nine, which were mostly too light."}, "notes": ["A carrier's mass is the harmonic mean over directions.", "The distance to the next band is the least at one k-point, among the states within 0.1 eV of the edge.", "Spin–orbit coupling on its heavy atoms can change the masses markedly.", "The remaining notes are on the crystal's structure and ground state.", "In a wide-gap oxide of Ti, V, Nb, Ta, Mo or W, the gap in r²SCAN is typically 0 to 15% below the measured edge of absorption, by our tests."], "values": {"electron_mass_mₑ": 0.91, "electron_masses_by_direction_mₑ": {"along a": 0.42, "along c": 1.7, "along b": 3.0}, "electron_density_of_states_mass_mₑ": 1.0, "effective_density_of_conduction_states_at_300_K_per_cm3": 2.6e+19, "conduction_bottom_at": "Γ", "distance_to_the_next_conduction_band_eV": 0.23, "hole_mass_mₑ": 2.7, "hole_masses_by_direction_mₑ": {"along c": 1.3, "along b": 3.5, "along a": 36}, "hole_density_of_states_mass_mₑ": 5.2, "effective_density_of_valence_states_at_300_K_per_cm3": 3e+20, "valence_top_at": "Γ", "distance_to_the_next_valence_band_eV": 0.04}, "structure": {"cell": {"a": 3.958, "b": 27.316, "c": 5.702}, "sites": [["Sr", "4c", 0, 0.2865, 0.25], ["Sr", "4c", 0, 0.5533, 0.25], ["Ta", "4c", 0, 0.1597, 0.25], ["Ta", "4c", 0, 0.945, 0.25], ["O", "4a", 0, 0, 0], ["O", "4c", 0, 0.453, 0.25], ["O", "4c", 0, 0.6493, 0.25], ["O", "8f", 0, 0.0992, 0.008], ["O", "8f", 0, 0.2063, 0.0119]], "relaxed_in": "r²SCAN", "starting_structure": "a calculated one from the Materials Project"}, "ground_state": {"method": "r²SCAN", "program": "dft", "energy_above_hull_meV_per_atom": 0, "magnetic_order": "none"}, "run_times": {"this_property": ["r²SCAN single point with band energies, 5 runs (22 atoms, 40 k-points): from 13 s (bands at 62 k-points) to 58 s (bands at 320 k-points) on 16 vCPUs, summing to 2.5 min.", "BoltzTraP2, band interpolation and Boltzmann transport (22 atoms, 8 bands, 237 irreducible k-points): 7 s on 4 vCPUs (AMD EPYC).", "Together these used 41 vCPU-minutes."]}}